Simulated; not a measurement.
{"formula": "Pb4Sn2Ta2O13", "space_group": "Imm2", "property": "refractive index and optical absorption", "method": {"name": "r²SCAN by independent particles, moved to HSE06's gap, without excitons, local fields, phonons or spin–orbit coupling", "program": "dft", "known_error": "In our tests on 54 crystals with direct gaps over 1.2 eV, it missed the refractive index measured below the gap by 3% on average, while Abbe numbers were about a quarter too high, and absorption near the edge was often only half the measured."}, "notes": ["If p, d or f levels of Pb form a band edge, spin–orbit coupling mixes them, which can brighten a weak or forbidden transition, though not one that parity forbids, and can shrink the spread between polarisations.", "The onsets share the error of HSE06's gap. In our tests on 25 oxides of early transition metals to which it gave 2 to 4 eV, HSE06 missed the measured gap, mostly an edge of absorption, by 0.4 eV on average, and was usually too wide.", "The remaining notes are on the crystal's structure and ground state.", "The gap in r²SCAN is typically 20 to 30% too narrow, by our tests.", "With spin–orbit coupling a gap in r²SCAN is usually too narrow, so it needn't be nearer the real one than the gap without."], "caution": "Some of these results are doubtful; see the notes after them.", "values": {"refractive_index_at_long_wavelengths": 2.27, "electronic_permittivity": 5.17, "refractive_index_at_589_nm": 2.37, "refractive_index_at_589_nm_by_polarisation": {"along a": 2.39, "along b": 2.35, "along c": 2.36}, "birefringence_at_long_wavelengths": 0.042, "birefringence_at_589_nm": 0.049, "abbe_number": null, "onset_of_direct_absorption_at_1_per_μm_eV": 3.21, "onset_above_band_gap_eV": 0.74, "onset_of_direct_absorption_at_10_per_μm_eV": 4.08, "direct_absorption_at_589_nm_per_μm": 0, "efficiency_of_an_ideal_solar_cell_0.5_μm_thick_by_direct_absorption_percent": 2.4}, "structure": {"cell": {"a": 7.469, "b": 7.531, "c": 10.68}, "sites": [["Pb", "4c", 0.2569, 0, 0], ["Pb", "4d", 0, 0.2522, 0.243], ["Sn", "4c", 0.2507, 0, 0.4904], ["Ta", "4d", 0, 0.2502, 0.7412], ["O", "2a", 0, 0, 0.1169], ["O", "2a", 0, 0, 0.4113], ["O", "2a", 0, 0, 0.7938], ["O", "2b", 0, 0.5, 0.0666], ["O", "2b", 0, 0.5, 0.6716], ["O", "8e", 0.1882, 0.3053, 0.8606], ["O", "8e", 0.1945, 0.2059, 0.6136]], "relaxed_in": "r²SCAN", "starting_structure": "a guess, made by putting other elements into another crystal's structure, and relaxing or resizing it with learned potentials"}, "ground_state": {"method": "r²SCAN", "program": "dft", "energy_above_hull_meV_per_atom": 0, "magnetic_order": "none"}, "notes_on_the_results": {"notes": ["Every transition is moved up by 0.70 eV, which makes the least direct gap 3.02 eV, as in HSE06. The band gap in HSE06 is 2.47 eV, and without phonons nothing is absorbed between the two.", "The transition across r²SCAN's least direct gap, at Γ, is weak: its Kane energy 2|p|²/m is 0.44 eV, as a mean over polarisations (0.00 along a, 1.3 along b and 0.00 along c). The first transition at that point whose mean Kane energy is 1 eV or more lies 0.58 eV higher.", "Some polarisation reaches 1 per μm at 3.05 eV, and at 3.45 eV all of them do, a spread of 0.40 eV. By axis, it is first reached at 3.45 eV along a, 3.05 eV along b and 3.25 eV along c.", "Up to 10 eV, the mean ε₂, smoothed by 0.1 eV, has a peak of 8.5 at 5.8 eV.", "The mean index rises by 0.0761 from 656 to 486 nm, for an Abbe number of 18.0, which doesn't count, since with phonons the crystal would absorb some of that light across its indirect gap.", "Sunlight (AM1.5G) offers 6.6 mA/cm² above the band gap of 2.47 eV, of which a film 500 nm thick on a mirror, with no reflection at its front, absorbs 1.2 by direct transitions. With only the radiative loss of a perfect absorber with that gap, a film's efficiency would be 2.4%. With so indirect a gap a real film also absorbs with a phonon's help, as silicon does, and could be far more efficient.", "Spin–orbit coupling, which is left out, narrows the least direct gap by 0.13 eV, and may move the onsets by as much."]}, "run_times": {"this_property": ["HSE06 single point with band energies (21 atoms, 3×3×3 k-mesh, bands at 5 k-points): 53 s on 16 vCPUs (Intel Xeon).", "r²SCAN single point with independent-particle optics (21 atoms, 4×4×4 k-mesh, 168 bands, k·p interpolation between the k-points): 2.9 min on 4 vCPUs (Intel Xeon).", "r²SCAN single point with independent-particle optics (21 atoms, 4×4×4 k-mesh, 1 k-point for the optics, 41 empty bands): 85 s on 4 vCPUs (Intel Xeon).", "Together these used 31 vCPU-minutes."]}}